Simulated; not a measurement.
{"formula": "Ag2O", "space_group": "Pn-3m", "property": "refractive index and optical absorption", "method": {"name": "r²SCAN by independent particles, moved to HSE06's gap, without excitons, local fields, phonons or spin–orbit coupling", "program": "dft", "known_error": "In our tests on 54 crystals with direct gaps over 1.2 eV, it missed the refractive index measured below the gap by 3% on average, while Abbe numbers were about a quarter too high, and absorption near the edge was often only half the measured."}, "notes": ["The onsets share the error of HSE06's gap. In our tests on 80 compounds of Cu or Ag, HSE06 missed the measured gap by 0.35 eV on average, and was usually too narrow.", "The remaining notes are on the crystal's structure and ground state.", "r²SCAN puts Cu's and Ag's filled d levels too high, so such a compound's gap is typically 0.8 to 1.5 eV too narrow, and can close."], "caution": "Some of these results are doubtful; see the notes after them.", "values": {"refractive_index_at_long_wavelengths": 2.4, "electronic_permittivity": 5.74, "refractive_index_at_589_nm": 2.56, "abbe_number": null, "onset_of_direct_absorption_at_1_per_μm_eV": 3.18, "onset_above_band_gap_eV": 2.04, "onset_of_direct_absorption_at_10_per_μm_eV": 3.56, "direct_absorption_at_589_nm_per_μm": 0.11, "efficiency_of_an_ideal_solar_cell_0.5_μm_thick_by_direct_absorption_percent": 3.4}, "measured": ["The measured optical gap is about 1.34 eV, from a Tauc plot that assumes an indirect gap, at an unstated temperature, by diffuse reflectance, on a powder, taken here to be of the form with space group Pn-3m (Su et al., Scientific Reports, 2021).", "A measured optical gap includes the effect of vibrations, which usually narrow it, by as much as 1 eV in the widest gaps. The exciton's binding lowers it too, and only some calculations include that. It can lie above a calculated one where the gap is indirect or forbidden, or where it is read from a Tauc plot, which depends on the kind of transition that is assumed.", "Measured: refractive index 2.7."], "structure": {"origin_choice": 2, "cell": {"a": 4.757}, "sites": [["Ag", "4b", 0, 0, 0], ["O", "2a", 0.25, 0.25, 0.25]], "relaxed_in": "r²SCAN", "starting_structure": "a measured one from the Crystallography Open Database"}, "ground_state": {"method": "r²SCAN", "program": "dft", "energy_above_hull_meV_per_atom": 0, "magnetic_order": "none"}, "notes_on_the_results": {"notes": ["Every transition is moved up by 0.90 eV, which makes the least direct gap 1.14 eV, as in HSE06. That is also its band gap.", "The transition across r²SCAN's least direct gap, at Γ, is forbidden or nearly so: its Kane energy 2|p|²/m is under 0.01 eV. The first transition at that point whose mean Kane energy is 1 eV or more lies 2.23 eV higher.", "Direct absorption that is under 1 per μm, but can still matter in a thick piece, begins at the least direct gap of 1.14 eV.", "Up to 8 eV, the mean ε₂, smoothed, has peaks of 13 at 4.5 eV and 9.4 at 5.5 eV.", "Light of 589 nm lies above the direct gap, so the index there is the real part of a complex one, which we haven't tested and which can change fast with the wavelength. The index rises by 0.1435 from 656 to 486 nm, for an Abbe number of 10.9, which doesn't count, since the crystal absorbs at or near those wavelengths.", "Sunlight (AM1.5G) offers 42.9 mA/cm² above the band gap of 1.14 eV, of which a film 500 nm thick on a mirror, with no reflection at its front, absorbs 4.7. With only the radiative loss of a perfect absorber with that gap, a film's efficiency would be 3.4%. That is as uncertain as the absorption near the edge.", "The shift exceeds the gap that it corrects, so the strength of the absorption near the edge is uncertain.", "Spin–orbit coupling, which is left out, narrows the least direct gap by 0.15 eV, and may move the onsets by as much."]}, "run_times": {"this_property": ["HSE06 single point (6 atoms, 128 k-points): 14 s on 16 vCPUs (AMD EPYC).", "r²SCAN single point with independent-particle optics, 2 runs (6 atoms, 500 k-points): 3 s (1 k-point for the optics, 8 empty bands) and 23 s (23 empty bands) on 4 vCPUs (AMD EPYC).", "Together these used 5.5 vCPU-minutes."]}}